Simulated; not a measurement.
{"formula": "La4CoAu", "space_group": "C2/c", "property": "Bader charges", "method": {"name": "r²SCAN, with Bader's analysis of the density", "program": "our DFT code", "known_error": "In our tests on over 100 crystals, our DFT code's and VASP's mean charges of an element differed by 0.01 e in the median, and by about 0.3 e at most, in perchlorates, where our DFT code's match a calculation with all the electrons."}, "notes": ["Sites are numbered by element in the order of the structure's list, and are given only where an element's atoms differ by 0.05 e or more.", "A Bader charge is not an oxidation state: in a salt it's usually smaller, and in an alloy it also counts how the atoms share the space.", "Our own script averages the atoms' charges, and gives any maximum of the density on a bond between two like atoms of a non-metal or metalloid to those atoms.", "Electrons between the atoms, as in an electride, count as an atom's unless the density has a maximum there.", "The values leave out spin–orbit coupling.", "The remaining notes are on the crystal's structure and ground state.", "r²SCAN puts the magnetic metals Cr, Fe and Co too low in energy beside many of their compounds, so one that has been made can seem unstable, most of all where that element is among its competing phases."], "caution": "The crystal's structure or ground state is in some doubt; see the notes after the results.", "values": {"mean_charges_e": {"La": 0.97, "Co": -1.81, "Au": -2.07}, "charges_of_unlike_sites_e": {"La1": 0.87, "La2": 1.07}, "mean_basin_volumes_Å3": {"La": 29.6, "Co": 28.4, "Au": 39.7}}, "structure": {"cell": {"a": 9.2, "b": 14.31, "c": 7.114, "beta": 127.24}, "sites": [["La", "8f", 0.1631, 0.2213, 0.1751], ["La", "8f", 0.2353, 0.0266, 0.7552], ["Co", "4e", 0, 0.0997, 0.25], ["Au", "4e", 0, 0.625, 0.25]], "relaxed_in": "r²SCAN", "starting_structure": "a calculated one from the Alexandria database"}, "ground_state": {"method": "r²SCAN", "program": "our DFT code", "energy_above_hull_meV_per_atom": 75, "magnetic_order": "none"}, "notes_on_the_results": {"notes": ["The remaining notes are on the crystal's structure and ground state.", "Started from a learned potential's guess instead, DFT relaxes the crystal into another form, with space group C2/c and 29.35 Å³ per atom, which is 16 meV per atom lower, and which the energy above the hull doesn't count."]}, "run_times": {"this_property": ["Our DFT code, r²SCAN single point with Bader charges (12 atoms, 245 k-points): 27 s on 16 vCPUs (AMD EPYC)."]}}